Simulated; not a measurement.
{"formula": "AgZrGe2O7", "space_group": "C2", "property": "Bader charges", "method": {"name": "r²SCAN, with Bader's analysis of the density", "program": "our DFT code", "known_error": "In our tests on over 100 crystals, our DFT code's and VASP's mean charges of an element differed by 0.01 e in the median, and by about 0.3 e at most, in perchlorates, where our DFT code's match a calculation with all the electrons."}, "notes": ["Sites are numbered by element in the order of the structure's list, and are given only where an element's atoms differ by 0.05 e or more.", "A Bader charge is not an oxidation state: in a salt it's usually smaller, and in an alloy it also counts how the atoms share the space.", "Our own script averages the atoms' charges, and gives any maximum of the density on a bond between two like atoms of a non-metal or metalloid to those atoms.", "The remaining notes are on the crystal's structure and ground state.", "r²SCAN can choose the wrong magnetic order, or give one to a crystal that really has none."], "caution": "The crystal's structure or ground state is in some doubt; see the notes after the results.", "structure": {"cell": {"a": 6.955, "b": 8.741, "c": 4.973, "beta": 103.91}, "sites": [["Ag", "2a", 0, 0, 0], ["Zr", "2a", 0, 0.6172, 0], ["Ge", "4c", 0.2095, 0.2888, 0.4143], ["O", "2b", 0, 0.2112, 0.5], ["O", "4c", 0.1069, 0.8035, 0.2759], ["O", "4c", 0.1654, 0.465, 0.254], ["O", "4c", 0.2466, 0.6482, 0.8181]], "relaxed_in": "r²SCAN", "starting_structure": "a calculated one from the Open Quantum Materials Database"}, "values": {"mean_charges_e": {"Ag": 1.08, "Zr": 2.74, "Ge": 2.52, "O": -1.27}, "charges_of_unlike_sites_e": {"O1": -1.31, "O2": -1.25, "O3": -1.3, "O4": -1.23}, "mean_basin_volumes_Å3": {"Ag": 16.6, "Zr": 10.2, "Ge": 7.6, "O": 15.0}}, "ground_state": {"method": "r²SCAN", "program": "our DFT code", "energy_above_hull_meV_per_atom": 73, "magnetic_order": "antiferromagnetic"}, "notes_on_the_results": {"notes": ["The remaining notes are on the crystal's structure and ground state.", "Without a U, the gap in r²SCAN of a compound with moments on an open d shell can be several times too narrow."]}, "run_times": {"this_property": ["Our DFT code, r²SCAN single point with Bader charges (22 atoms, 144 k-points, spin-polarised): 37 s on 16 vCPUs (AMD EPYC)."]}}